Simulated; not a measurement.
{"formula": "Ag3VS4", "space_group": "P-43m", "property": "dielectric response", "method": {"name": "r²SCAN perturbation theory for the field, and r²SCAN+rVV10 finite displacements for the vibrations, at 0 K", "program": "dft", "known_error": "In our tests against measurements, in r²SCAN, electronic permittivities over 5, in transition metals' compounds, were typically 16% too high (12 crystals), and static ones under 20 in those compounds were 13% off (10, mostly measured at room temperature)."}, "notes": ["In our tests on crystals that have gaps under 1.5 eV and no Pb or Bi, the electronic permittivity was up to 40% off.", "The indices and the reflectance, at normal incidence, hold well below the gap and above the vibrations, and the polarisability is by Clausius and Mossotti's relation.", "Tensors have x along a and y in the plane of a and b, and a Born tensor is that of the atom at its site's listed position, with a row for each direction of the field.", "The listed frequencies are harmonic, at Γ and transverse, with each degenerate set given once. Stability away from Γ wasn't calculated.", "The static permittivity is for a cell that keeps its shape, so it leaves out any part from a piezoelectric strain.", "The remaining notes are on the crystal's structure and ground state.", "r²SCAN+rVV10 puts Cu's and Ag's filled d levels too high, so such a compound's gap is typically 0.6 to 1.1 eV too narrow, and can close."], "caution": "Some of these results are doubtful; see the notes after them.", "values": {"static_permittivity": 5.94, "electronic_permittivity": 5.48, "ionic_permittivity": 0.47, "refractive_index": 2.34, "principal_refractive_indices": [2.34, 2.34, 2.34], "birefringence": 0.0, "reflectance_below_the_gap": 0.161, "electronic_polarisability_Å3_per_formula_unit": 29.7, "static_permittivity_tensor": [[5.94, 0, 0], [0, 5.94, 0], [0, 0, 5.94]], "electronic_permittivity_tensor": [[5.48, 0, 0], [0, 5.48, 0], [0, 0, 5.48]], "born_charges_e": [{"site": "Ag", "mean": 0.29, "tensor": [[0.07, 0, 0], [0, 0.4, 0], [0, 0, 0.4]]}, {"site": "V", "mean": 1.9}, {"site": "S", "mean": -0.69, "tensor": [[-0.69, -0.61, -0.61], [-0.61, -0.69, -0.61], [-0.61, -0.61, -0.69]]}], "infrared_active_frequencies_cm-1": [107, 145, 294, 393], "permittivity_that_each_adds": [0.01, 0.12, 0.02, 0.32], "other_optical_frequencies_cm-1": [35, 245, 301, 359], "highest_polar_longitudinal_frequency_cm-1": 404}, "structure": {"cell": {"a": 5.922}, "sites": [["Ag", "3c", 0, 0.5, 0.5], ["V", "1b", 0.5, 0.5, 0.5], ["S", "4e", 0.2817, 0.2817, 0.2817]], "relaxed_in": "r²SCAN+rVV10", "starting_structure": "a calculated one, made by putting other elements into a structure from the Materials Project or the Crystallography Open Database and relaxing it with the learned potential PET-OMat"}, "ground_state": {"method": "r²SCAN+rVV10", "program": "dft", "energy_above_hull_meV_per_atom": 58, "magnetic_order": "none"}, "notes_on_the_results": {"notes": ["The least direct gap is only 1.09 eV in r²SCAN+rVV10, whose gaps are usually too narrow, so the electronic permittivity and the figures that grow with it may be too large. In our tests r²SCAN's ε∞ was 7% above measurement in GaAs, but 29% in Cu₂O, whose band edge has d states.", "Of the 0.47 that the ions add to the mean permittivity, 0.32 comes from the vibration at 393 cm⁻¹ (kinetic energy 54% V and 45% S) and 0.12 from that at 145 cm⁻¹ (37% S, 33% V and 30% Ag). The polar vibrations' mean frequency, weighted by what each adds and taken over inverse squares, is 240 cm⁻¹. That leaves out those under 145 cm⁻¹, which together add only 0.01.", "The lowest optical vibration's kinetic energy is 89% Ag and 11% S, and the highest one's 54% V and 45% S.", "The remaining notes are on the crystal's structure and ground state.", "The crystal lies 58 meV per atom above another structure of this formula, one from our own calculations in space group Pmn2_1."]}, "run_times": {"this_property": ["r²SCAN+rVV10 finite-difference Γ-point phonons with their ground state (8 atoms, 108 k-points): 33 s on 16 vCPUs (Intel Xeon).", "r²SCAN DFPT permittivity and Born charges with their ground state (8 atoms, 108 k-points, further k-points of its own for the field's response): 45 s on 4 vCPUs (Intel Xeon).", "Together these used 12 vCPU-minutes."]}}